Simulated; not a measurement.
{"formula": "BiSb3Te6", "space_group": "R-3m", "property": "point defect", "of": {"defect": "Te vacancy", "site": ["Te", "18h", 0.1621, 0.8379, 0.1192]}, "method": {"name": "r²SCAN+rVV10 supercell at one k-point, searched from several starting structures in PBEsol, corrected for its size, and set against HSE06's band edges", "program": "VASP 6.6.1, with our DFT code for the band edges and the permittivity, and pydefect 0.10.1 for the correction", "known_error": "Seven anion vacancies' levels were 0.6 eV from measured ones on average; formation energies were 0.5 eV off for Schottky and Frenkel pairs, nearly all in halides, and a like calculation of neutral oxygen vacancies was 0.8 eV off."}, "notes": ["A charge more negative than −2 would be unusual for this defect, and isn't counted. Its last electrons may be trapped on the host's atoms beside it. Whether a charge more negative than −2 is stable isn't known, since that turns on an energy that this method can't give.", "The remaining notes are on the crystal's structure and ground state.", "The ground state's band edges weren't searched for again with spin–orbit coupling, so its gap with that may be too wide. The ground state's two gaps alone don't show whether spin–orbit coupling has inverted the bands.", "Without spin–orbit coupling, the gap in r²SCAN+rVV10 of a compound of Pb, Bi or Po can be far wider than the real one, as it is in PbTe and Bi₂Te₃.", "With spin–orbit coupling a gap in r²SCAN+rVV10 is usually too narrow, unless the bands are inverted, so it needn't be nearer the real one than the gap without."], "caution": "Some of these results are doubtful; see the notes after them.", "values": {"host_band_gap_eV": 0.52, "stable_charges": [2, -2], "further_charges_may_be_stable": true, "transition_levels": [{"charges": "+2/-2", "above_valence_band_eV": 0.15, "below_conduction_band_eV": 0.37}], "formation_energy_with_fermi_level_at_valence_band_top_eV": {"+2": 1.17, "+1": 1.46, "0": 1.51, "-2": 1.77}, "formation_energy_with_fermi_level_in_mid_gap_eV": null, "growth_for_these_energies": {"favours_the_defect": "most", "chemical_potentials_from_elements_at_0_K_eV": {"Te": -0.22}, "in_equilibrium_with": ["elemental Sb", "solid Bi₂Te₃ from the Materials Project"]}, "opposite_growth": {"chemical_potentials_from_elements_at_0_K_eV": {"Te": 0.0}, "in_equilibrium_with": ["elemental Te"], "adds_to_formation_energy_eV": 0.22}, "capture_of_a_carrier": {"charge_before": 1, "captures": "hole", "zero_phonon_line_eV": 0.29, "relaxation_energy_eV": 0.19, "mean_phonon_energy_meV": 12, "huang_rhys_factor": 16.2, "classical_barrier_to_nonradiative_capture_eV": 0.01, "emission_peak_if_radiative_eV": null, "emission_width_at_300_K_eV": null}}, "structure": {"cell": {"a": 8.628, "c": 31.106}, "sites": [["Bi", "6c", 0, 0, 0.3984], ["Sb", "18h", 0.1659, 0.8341, 0.9363], ["Te", "3a", 0, 0, 0], ["Te", "6c", 0, 0, 0.2162], ["Te", "9e", 0.5, 0, 0], ["Te", "18h", 0.1621, 0.8379, 0.1192]], "relaxed_in": "r²SCAN+rVV10", "starting_structure": "an ordered model of a disordered alloy, made by putting other elements into a structure from the Materials Project or the Crystallography Open Database and relaxing it with the learned potential PET-OMat"}, "ground_state": {"method": "r²SCAN+rVV10", "program": "our DFT code", "energy_above_hull_meV_per_atom": 0, "magnetic_order": "none"}, "notes_on_the_results": {"notes": ["Charges from +2 to −4 were calculated, in a supercell of 60 atoms whose images lie 11.5 Å apart. There, at one mean-value k-point, away from Γ, VASP relaxed 26 defect structures with PBEsol, and then, with r²SCAN+rVV10, the best at each charge that the defect held. A relaxation stops, often at its first step in the second functional, once it is predicted to gain under 4 meV more in the first or 8 meV in the second, and that gain is counted. One that runs out of steps may have up to 50 meV left. The size correction (after Kumagai and Oba) uses a static permittivity of 26 to 154 by axis, from our DFT code's perturbation theory with r²SCAN. That functional gives this crystal a direct gap of only 0.39 eV, so the permittivity is a rough one, from a coarse k-mesh that avoids the points of high symmetry. Of three sites it is on the one that is lowest at a charge of +2, by 0.18 and 0.20 eV in PBEsol. Its other charges were started only there, and on another site its levels may differ. Of the four sites that Te has, only three were calculated.", "Aligned by the mean electrostatic potential, HSE06's valence-band top lies 0.12 eV below r²SCAN+rVV10's, and its conduction-band bottom 0.04 eV above r²SCAN+rVV10's, whose gap is 0.36 eV with the supercell's settings. These values leave out spin–orbit coupling, which narrows the ground state's gap by 0.20 eV. Unless it is said below, a deep level stays put while those edges move, so its depth changes by that edge's shift.", "The level (+2/−2) takes more than one electron at once (negative U), and there the charge +1 lies 0.14 eV higher, 0 lies 0.04 eV higher and −1 lies 0.15 eV higher by a hydrogen-like estimate.", "At a charge of +2, its 2 nearest Sb (at first 3.00 Å away) move about 0.25 Å outwards, and its nearest Bi (at first 3.06 Å away) moves about 0.25 Å outwards. At a charge of −2, one Bi atom nearby moves 3.5 Å, into the empty site, and then has 3 Te at 3.04 to 3.51 Å and 2 Sb at 3.11 Å. At a charge of −3, with one unpaired electron and 47% of the atoms' spin on one Bi, one Bi atom nearby moves 3.3 Å, into the empty site, and then has 2 Sb at 3.06 Å and 3 Te at 3.31 to 3.54 Å. At a charge of −4, one Bi atom nearby moves 3.1 Å, into the empty site, and then has 2 Sb at 2.99 to 3.05 Å and 3 Te at 3.31 to 3.56 Å.", "At a charge of 0 it or the atoms near it can rearrange, but the best such structure that was found misses being stable by 0.04 eV where it comes nearest: its 2 nearest Sb (at first 3.00 Å away) move by up to 0.2 Å outwards and 0.2 Å inwards, and its nearest Bi (at first 3.06 Å away) moves about 0.3 Å inwards.", "At a charge of +1 the defect can capture a hole from the valence-band top, which frees 0.29 eV. The atoms then move, by 4.6 amu^½ Å in mass-weighted distance, and give 0.19 eV to phonons, so the emission peaks at 0.10 eV. Of that relaxation, 0.03 eV is the correction for the cell's size, mostly for the ions' polarisation beyond it. The motion and its forces are only those within the cell. By the forces that set off that motion, the phonons' mean energy is 12 meV, and so the Huang–Rhys factor is 16. That makes the band 0.11 eV wide at half its height in the cold, and 0.23 eV at 300 K. The two states' parabolas cross 0.01 eV up, which is the classical barrier to capture without light. Any error in HSE06's gap passes into these energies. This capture is at the level (+2/+1), 0.29 eV above the valence-band top and 0.23 eV below the conduction-band bottom. That isn't among the levels above, since the state at a charge of +1 misses being stable by 0.14 eV where it comes nearest. In that state, with one unpaired electron and 32% of the atoms' spin on one Bi and one Sb, its 2 nearest Sb (at first 3.00 Å away) move about 0.15 Å outwards, and its nearest Bi (at first 3.06 Å away) moves about 0.05 Å outwards. Stiff modes rule the phonons' mean energy, so the Huang–Rhys factor is a lower bound. By these energies so much of what the capture frees goes to phonons that it would hardly give light, so its peak and width are only for information. In our tests in GaN, this method's emission peaks were 0.15 to 0.9 eV too low.", "That near the valence-band top, and at so high a charge, (+2/−2) may not lie in the gap at all, given the error of the correction for the cell's size.", "These numbers aren't settled, and are only for information. With the Fermi level at the valence-band top, the formation energy came out at 1.98 eV at a charge of −3 and 2.27 eV at −4. Counted from the valence-band top, the runs put the level (−2/−3) at 0.20 eV and the level (−3/−4) at 0.29 eV. In mid-gap the formation energy came out at 1.19 eV.", "At a charge of −2, −3 and −4 it has in effect become Bi on Te's site beside a vacancy of Bi. No barrier to that change was calculated, so a plain vacancy may persist, with other levels. Only the nearest neighbours are listed, so longer bonds may be left out."]}, "run_times": {"this_property": ["Our DFT code, r²SCAN single point (20 atoms, 16 k-points): 11 s on 4 vCPUs (AMD EPYC).", "Our DFT code, r²SCAN single point (20 atoms, 108 k-points): 8 s on 16 vCPUs (AMD EPYC).", "Our DFT code, r²SCAN single point with band energies, 3 runs (20 atoms, 49 k-points): from 10 s (bands at 14 k-points) to 16 s (bands at 39 k-points) on 16 vCPUs (AMD EPYC), summing to 37 s.", "Our DFT code, r²SCAN single point with band energies (20 atoms, 36 k-points, bands at 4 k-points): 14 s on 4 vCPUs (AMD EPYC).", "Our DFT code, HSE06 single point with band energies (20 atoms, 25 k-points, bands at 5 k-points): 3.6 min on 32 vCPUs (AMD EPYC).", "Our DFT code, r²SCAN DFPT permittivity and Born charges with their ground state (20 atoms, 16 k-points): 5.5 min on 16 vCPUs (AMD EPYC).", "Our DFT code, r²SCAN DFPT Γ-point phonons with their ground state (20 atoms, 16 k-points): 32 min on 16 vCPUs (AMD EPYC).", "pydefect, finite-size charge corrections, 29 runs: 2 to 4 s each on 4 vCPUs, summing to 73 s.", "Its runs, timed or not, include those on the perfect crystal, and any on an element, but not those behind its hull of competing phases."]}}